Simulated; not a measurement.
{"title": "The residual resistivity of Al3Sc (L12) with Mg on sites of Al, 12.0 for each 100 of all its sites, which is 16% of its Al sites", "composition, at.%": {"Sc": 25.0, "Al": 63.0, "Mg": 12.0}, "the perfect crystal": "Al3Sc (L12), Pm-3m (221)", "series": ["The residual resistivity of Al3Sc (L12) with Mg on sites of Al", "The residual resistivity of Al3Sc (L12) with defects, about 12 for each 100 of all the crystal's sites", "The residual resistivity of aluminides with Mg on sites of Al, about 12 for each 100 of all the crystal's sites"], "method": "The Kubo–Greenwood formula, summed by our own script on the levels and velocities of plane-wave PAW DFT in VASP 6.6.1, in r²SCAN, PBEsol and LDA, all on structures that PBEsol relaxed at 400 eV on 2×2×2 k-points. Each method has one self-consistent run on each cell, on 8 other inequivalent k-points, at 400 eV, with a Gaussian smearing of 0.1 eV and the PBE PAW datasets Mg, Al and Sc_sv. The runs have no spin, and no moments were tried. A periodic cell conducts perfectly by itself, so each one's conductivity, as a mean over directions, was summed with an added scattering rate η of 0.1 to 0.5 eV (a Lorentzian's half width), and fitted to 1/(ρ + aη) + cη. The result is the cells' mean ρ, and the extrapolation is our own. The atoms are at rest, so it leaves out phonons, as well as grain boundaries, surfaces, spin–orbit coupling and localisation beyond the cell.", "structures found by": "Three supercells of different shapes each had 52 Sc and 156 Al sites. In each, 25 random Al atoms were replaced by Mg. Each cell was shaken and relaxed on the learned potential PET-MAD, and PBEsol then relaxed its atoms and its cell. The disorder is frozen in, and wasn't annealed. We didn't calculate whether the crystal would hold so much, or would hold it in this form, so a real film may instead have other defects, clusters or a second phase.", "our tests": "We compared about 680 of our results with about 3 defects for each 100 sites, in PBEsol, with the dilute limit by another method and program, which they needn't match exactly. In hosts with ample carriers, about 530 defects with no spin gave a median of 0.99 times that limit, with four fifths between 0.78 and 1.22 times, and all between 0.3 and 2.5. Another 70 weak scatterers, whose limit is under 5 µΩ·cm, gave 0.8 to 2.3 times, and 34 that were run with spin 0.2 to 1.9. In semimetals and other hosts with few carriers, 46 gave 0.1 to 3.3 times. That leaves out the cases that we call unresolved and ten whose guests lay in another place, and no larger amount was compared. The functionals share these errors, so their spread is no bound on them.", "lab check": "This method narrowly passed its lab check on crystals. r²SCAN (or PBEsol, for three with moments) was off by a factor of 1.32 on average, where our limit for passing is 1.35, against the measured residual resistivities of 21 crystals with 2 to 26% of vacancies or solutes. It gave 0.6 to 1.3 times the measured value, but 3.5 times for one nitride whose perfect crystal is unstable. It put in the right order all ten pairs that differ only in amount, and whose measured values differ by over 20%. None had interstitials or exchanged atoms, and none was of NiAl, TiN, Ru, Mo, Rh or Ir.", "results": {"r²SCAN": {"the residual resistivity, in µΩ·cm": 21.8, "the same from each cell alone, µΩ·cm": [19.0, 22.5, 24.0], "the same from η of 0.2 to 0.6 eV, µΩ·cm": 24.5, "the same for the perfect crystal, which should give zero, µΩ·cm": 0.2, "states at the Fermi level, per eV and atom": 0.33, "the perfect crystal's states there": 0.29}, "PBEsol": {"the residual resistivity, in µΩ·cm": 21.8, "the same from each cell alone, µΩ·cm": [19.1, 22.4, 24.0], "the same from η of 0.2 to 0.6 eV, µΩ·cm": 25.0, "the same for the perfect crystal, which should give zero, µΩ·cm": 0.3, "states at the Fermi level, per eV and atom": 0.35, "the perfect crystal's states there": 0.31}, "LDA": {"the residual resistivity, in µΩ·cm": 21.8, "the same from each cell alone, µΩ·cm": [19.2, 22.3, 23.9], "the same from η of 0.2 to 0.6 eV, µΩ·cm": 25.0, "the same for the perfect crystal, which should give zero, µΩ·cm": 0.3, "states at the Fermi level, per eV and atom": 0.36, "the perfect crystal's states there": 0.31}}, "the methods' range, as % of their mean": 0, "the resistivity over the number of defects for each 100 of all the sites, µΩ·cm": {"r²SCAN": 1.8, "PBEsol": 1.8, "LDA": 1.8}, "each element's rough share of the states at the Fermi level within the atoms' spheres, in r²SCAN, %": {"Sc": 73, "Al": 23, "Mg": 4}, "the relaxed cells, in PBEsol": {"density, g/cm³": 2.94, "the perfect crystal's density, g/cm³": 3.09, "swelling over the perfect crystal with as many sites, % by volume (unsure by 0.5 points or more)": 4.0, "the largest principal strain of any cell against the perfect crystal, at equal volumes, % (unsure by up to 2 points)": 0.1, "rms move of the atoms from their sites, Å": 0.05, "shortest and typical distance from an atom of the first element to the nearest of the second, Å": {"Mg–Mg": [2.92, 2.95], "Mg–Sc": [2.87, 2.94], "Mg–Al": [2.87, 2.9], "Sc–Sc": [3.95, 4.03], "Sc–Al": [2.81, 2.87], "Al–Al": [2.84, 2.88]}}, "the first cell": {"vectors, Å": [[-0.001, 8.261, -12.375], [0.003, 12.39, 8.249], [16.541, 0.002, 0.003]], "atoms, Å": [["Mg", 2.08, 6.17, -0.01], ["Mg", 16.53, 10.34, -2.06], ["Mg", 2.05, 10.3, -4.15], ["Mg", 2.08, 8.27, 2.08], ["Mg", 16.52, 14.44, -2.06], ["Mg", 2.1, 12.42, 6.19], ["Mg", 2.08, 16.51, 2.07], ["Mg", 2.08, 6.18, -8.27], ["Mg", 4.17, 6.17, -2.05], ["Mg", 4.14, 10.33, -6.21], ["Mg", 6.2, 12.37, -2.03], ["Mg", 6.22, 14.47, -4.11], ["Mg", 10.33, 8.27, -6.18], ["Mg", 10.3, 16.55, -6.18], ["Mg", 8.25, 14.44, -6.21], ["Mg", 10.31, 14.42, -4.1], ["Mg", 10.3, 14.49, 4.13], ["Mg", 10.32, 6.2, -8.26], ["Mg", 14.48, 10.36, -8.26], ["Mg", 12.38, 10.31, 2.08], ["Mg", 14.48, 8.2, 2.06], ["Mg", 12.38, 10.37, 6.17], ["Mg", 14.49, 10.33, 4.16], ["Mg", 12.44, 14.43, -2.05], ["Mg", 14.5, 18.63, -4.14], ["Al", 0.02, 10.34, -10.3], ["Al", 2.08, 8.28, -10.32], ["Al", 2.08, 2.08, 0.03], ["Al", 16.52, 6.18, -2.06], ["Al", 2.08, 4.08, -2.07], ["Al", 2.07, 6.19, -4.11], ["Al", 16.54, 6.17, 2.06], ["Al", 2.07, 4.12, 2.06], ["Al", 0.01, 10.31, -6.2], ["Al", 2.07, 8.22, -6.19], ["Al", 2.06, 10.32, -8.27], ["Al", 2.08, 8.25, -2.05], ["Al", 0.01, 10.32, 2.07], ["Al", 2.07, 10.31, 0.01], ["Al", 0.05, 10.36, 6.18], ["Al", 2.1, 16.54, -6.19], ["Al", 2.08, 10.34, 4.14], ["Al", 0.02, 14.46, -6.19], ["Al", 2.08, 12.43, -6.21], ["Al", 2.1, 14.46, -8.23], ["Al", 2.07, 12.41, -2.05], ["Al", 2.08, 14.46, -4.14], ["Al", 16.52, 14.48, 2.07], ["Al", 2.08, 12.39, 2.1], ["Al", 2.07, 14.48, 0.0], ["Al", 16.53, 2.08, -2.06], ["Al", 2.09, 14.47, 4.13], ["Al", 0.01, 18.58, -2.07], ["Al", 2.07, 16.52, -2.05], ["Al", 2.06, 18.62, -4.11], ["Al", 16.51, 6.18, -6.19], ["Al", 4.14, 10.32, -10.29], ["Al", 6.2, 8.28, -10.33], ["Al", 6.23, 2.05, 0.0], ["Al", 6.22, 4.1, -2.05], ["Al", 6.21, 6.19, -4.14], ["Al", 4.18, 6.2, 2.03], ["Al", 6.22, 4.13, 2.06], ["Al", 6.2, 6.19, 0.02], ["Al", 6.21, 8.24, -6.19], ["Al", 6.19, 10.35, -8.28], ["Al", 4.12, 10.32, -2.07], ["Al", 6.22, 8.28, -2.05], ["Al", 6.17, 10.32, -4.12], ["Al", 4.16, 10.33, 2.08], ["Al", 6.2, 8.28, 2.05], ["Al", 6.23, 10.34, 0.02], ["Al", 4.16, 10.35, 6.19], ["Al", 6.23, 16.58, -6.18], ["Al", 6.2, 10.33, 4.13], ["Al", 4.14, 14.46, -6.2], ["Al", 6.2, 12.38, -6.19], ["Al", 6.21, 6.19, 4.09], ["Al", 4.1, 14.46, -2.05], ["Al", 4.16, 14.45, 2.06], ["Al", 6.22, 12.39, 2.04], ["Al", 6.21, 14.43, 0.01], ["Al", 4.17, 2.06, -2.06], ["Al", 6.2, 12.39, 6.19], ["Al", 6.24, 14.45, 4.13], ["Al", 4.15, 18.58, -2.07], ["Al", 6.19, 16.55, -2.06], ["Al", 6.19, 18.61, -4.11], ["Al", 4.18, 6.19, -6.19], ["Al", 6.21, 16.51, 2.06], ["Al", 6.21, 6.19, -8.26], ["Al", 8.27, 10.33, -10.34], ["Al", 10.32, 8.3, -10.29], ["Al", 10.31, 2.09, 0.0], ["Al", 8.26, 6.19, -2.06], ["Al", 10.32, 4.16, -2.06], ["Al", 10.33, 6.18, -4.11], ["Al", 8.26, 6.18, 2.06], ["Al", 10.32, 4.13, 2.04], ["Al", 10.32, 6.18, -0.02], ["Al", 8.24, 10.31, -6.2], ["Al", 10.34, 10.31, -8.27], ["Al", 8.29, 10.3, -2.03], ["Al", 10.32, 8.23, -2.08], ["Al", 10.36, 10.29, -4.1], ["Al", 8.28, 10.34, 2.04], ["Al", 10.33, 8.22, 2.04], ["Al", 10.33, 10.31, -0.02], ["Al", 8.25, 10.35, 6.19], ["Al", 10.34, 10.35, 4.11], ["Al", 10.34, 12.32, -6.2], ["Al", 10.28, 6.17, 4.08], ["Al", 8.29, 14.44, -2.06], ["Al", 10.34, 12.33, -2.05], ["Al", 8.26, 14.46, 2.07], ["Al", 10.33, 12.4, 2.08], ["Al", 10.34, 14.48, 0.02], ["Al", 8.25, 2.07, -2.06], ["Al", 10.31, 12.42, 6.2], ["Al", 8.24, 18.62, -2.04], ["Al", 10.34, 16.53, -2.05], ["Al", 10.35, 18.62, -4.08], ["Al", 8.23, 6.2, -6.19], ["Al", 10.32, 4.15, -6.19], ["Al", 12.38, 10.36, -10.3], ["Al", 14.48, 8.29, -10.32], ["Al", 14.46, 2.07, 0.01], ["Al", 12.39, 6.17, -2.07], ["Al", 14.46, 4.13, -2.05], ["Al", 14.46, 6.18, -4.12], ["Al", 12.37, 6.18, 2.03], ["Al", 14.47, 4.16, 2.06], ["Al", 14.47, 6.17, -0.02], ["Al", 12.42, 10.31, -6.2], ["Al", 14.46, 8.24, -6.19], ["Al", 12.42, 10.31, -2.04], ["Al", 14.47, 8.23, -2.06], ["Al", 14.51, 10.3, -4.16], ["Al", 14.46, 10.32, 0.0], ["Al", 14.46, 16.47, -6.19], ["Al", 12.4, 14.42, -6.15], ["Al", 14.47, 12.4, -6.21], ["Al", 14.48, 14.43, -8.22], ["Al", 14.47, 12.35, -2.04], ["Al", 14.46, 14.46, -4.17], ["Al", 12.41, 14.48, 2.05], ["Al", 14.47, 12.42, 2.07], ["Al", 14.47, 14.44, 0.05], ["Al", 12.4, 2.1, -2.05], ["Al", 14.49, 12.47, 6.2], ["Al", 14.47, 14.48, 4.13], ["Al", 12.42, 18.6, -2.07], ["Al", 14.48, 16.55, -2.07], ["Al", 12.43, 6.21, -6.18], ["Al", 14.47, 4.15, -6.17], ["Al", 14.47, 6.22, -8.25], ["Sc", 0.02, 0.06, 0.03], ["Sc", 16.51, 4.14, -4.09], ["Sc", 16.51, 4.09, 0.0], ["Sc", 16.54, 8.26, -8.25], ["Sc", 16.5, 8.18, -4.15], ["Sc", 16.51, 8.25, -0.03], ["Sc", 0.04, 8.21, 4.2], ["Sc", 0.05, 12.42, -8.25], ["Sc", 16.51, 12.43, -4.2], ["Sc", 0.02, 12.39, 0.08], ["Sc", 0.01, 12.45, 4.09], ["Sc", 0.05, 16.52, -4.17], ["Sc", 16.46, 16.53, 0.0], ["Sc", 4.17, 8.28, -12.34], ["Sc", 4.19, 4.09, -4.12], ["Sc", 4.19, 4.04, 0.04], ["Sc", 4.18, 8.25, -8.29], ["Sc", 4.18, 8.22, -4.12], ["Sc", 4.22, 8.33, 0.0], ["Sc", 4.19, 8.26, 4.15], ["Sc", 4.14, 12.42, -8.3], ["Sc", 4.1, 12.43, -4.13], ["Sc", 4.1, 12.38, 0.05], ["Sc", 4.19, 12.41, 4.09], ["Sc", 4.11, 16.56, -4.13], ["Sc", 4.22, 16.49, -0.02], ["Sc", 8.27, 8.26, -12.37], ["Sc", 8.23, 4.17, -4.12], ["Sc", 8.26, 4.13, 0.0], ["Sc", 8.19, 8.31, -8.28], ["Sc", 8.23, 8.26, -4.09], ["Sc", 8.27, 8.24, 0.01], ["Sc", 8.24, 8.31, 4.04], ["Sc", 8.27, 12.34, -8.29], ["Sc", 8.3, 12.26, -4.12], ["Sc", 8.31, 12.39, 0.03], ["Sc", 8.23, 12.36, 4.12], ["Sc", 8.24, 16.65, -4.04], ["Sc", 8.23, 16.49, 0.0], ["Sc", 12.36, 0.1, 0.04], ["Sc", 12.43, 4.15, -4.13], ["Sc", 12.39, 4.13, 0.0], ["Sc", 12.44, 8.27, -8.29], ["Sc", 12.44, 8.25, -4.08], ["Sc", 12.36, 8.21, -0.07], ["Sc", 12.35, 8.12, 4.14], ["Sc", 12.36, 12.43, -8.26], ["Sc", 12.44, 12.3, -4.15], ["Sc", 12.39, 12.38, 0.02], ["Sc", 12.4, 12.49, 4.12], ["Sc", 12.43, 16.53, -4.1], ["Sc", 12.44, 16.54, 0.03]]}, "run_times": ["relaxations with the learned potential PET-MAD, and not DFT, 4 runs (208 atoms): 29 to 47 s each on 4 vCPUs (AMD EPYC).", "PBEsol relaxation, in VASP, 4 runs (208 atoms): 578 to 3,420 s each on 32 vCPUs (AMD EPYC, Intel Xeon).", "r²SCAN single point with optical matrix elements, in VASP, 6 runs (208 atoms): 1,634 to 2,519 s each on 32 vCPUs (AMD EPYC, Intel Xeon).", "PBEsol single point with optical matrix elements, in VASP, 6 runs (208 atoms): 1,026 to 2,069 s each on 32 vCPUs (AMD EPYC, Intel Xeon).", "LDA single point with optical matrix elements, in VASP, 6 runs (208 atoms): 1,214 to 2,245 s each on 32 vCPUs (AMD EPYC, Intel Xeon)."]}